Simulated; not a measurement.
{"material": "Si₀.₀₆₂₅Ge₀.₉₃₇₅/Si₀.₃₄₃₇₅Ge₀.₆₅₆₂₅ on Si₀.₀₆₂₅Ge₀.₉₃₇₅(001)", "family": "junctions of silicon, germanium and tin", "design": {"substrate": "Si0.0625Ge0.9375", "face": "001", "first": "Si0.0625Ge0.9375", "second": "Si0.34375Ge0.65625"}, "junction": "Si₀.₀₆₂₅Ge₀.₉₃₇₅/Si₀.₃₄₃₇₅Ge₀.₆₅₆₂₅ on Si₀.₀₆₂₅Ge₀.₉₃₇₅(001)", "substrate": "Si0.0625Ge0.9375", "face": "001", "method": "VASP. Each layer is strained to the substrate's lattice and relaxed in r²SCAN+rVV10. Its band edges are HSE06's, plus the shift that spin–orbit coupling gives the valence edge in r²SCAN. A superlattice of the two, relaxed in r²SCAN, lines them up. An alloy's conduction edge is the centre of its lowest unfolded valley. Its valence edge comes from the centre of its cell's three top levels, split again by the standard three-band formula, with its parents' calculated splitting under this strain and the cell's own strength of spin–orbit coupling.", "check_against_measurements": {"summary": "Against 19 measured junctions on (001), the barrier for holes missed by 0.10 eV on average, which passed narrowly. Most were measured by only one laboratory each, 17 have pure silicon as one side, and only three differ in tin, by up to 10%. The four barriers for electrons all join silicon to alloys with at most 35% germanium, so those in germanium-rich or tin alloys are unchecked, as are junctions of germanium with its tin alloys, the (110) face and the gaps.", "properties": {"barrier for holes": {"bar": "met", "least_change_taken_as_resolved": "0.2 eV"}, "barrier for electrons": {"bar": "missed, with only four measured junctions against the six needed, though those were 0.05 eV off on average", "least_change_taken_as_resolved": "0.2 eV"}}}, "limits": "The atoms are at rest and the interfaces abrupt. Each layer is taken as coherent and uniform, whether or not it could be grown so. This method's gaps are mostly too small, by up to about 0.3 eV in cubic III–V compounds, 0.5 in cubic II–VI ones and 0.9 in ZnO, so it can close a narrow gap that is really open. Against the centre of the top levels in cells of 256 atoms, in r²SCAN without spin–orbit coupling, an alloy's valence edge was mostly within 0.04 eV, but up to 0.12 too low in alloys of very unlike anions, whose highest, partly localised level lay up to 0.18 above it. The small cell also mixes the valleys, so the conduction edge can lie 0.3 eV above the cell's lowest level, and is then uncertain by about 0.1.", "definition": "A barrier is the step in energy that a carrier meets in passing from the first layer into the second, as the mean of the superlattice's two interfaces. For electrons it is the second layer's conduction edge less the first's, and for holes the first layer's valence edge less the second's.", "barriers_eV": {"HSE06": {"electrons": -0.177, "holes": 0.114}, "HSE06 with spin–orbit coupling": {"electrons": -0.177, "holes": 0.167}}, "alignment_as_calculated": "of type II, with electrons in the second layer and holes in the first, whose edges lie 0.61 eV apart, though its smaller barrier is near enough to zero for the method's error to change the type", "first_layer": {"material": "Si0.0625Ge0.9375", "cell": "one special quasirandom structure of 32 atoms", "unstrained_a_by_Vegards_law_A": 5.637, "mean_strain_in_plane_percent": 0.0, "strain_along_growth_axis_percent": -0.01, "mean_tensile_stress_in_plane_GPa": 0.0, "mean_bond_lengths_A": {"Ge–Ge": 2.446, "Si–Ge": 2.407}, "band_gap_eV": {"HSE06": 0.874, "HSE06 with spin–orbit coupling": 0.783}, "HSE06_valleys_above_conduction_edge_eV": {"L": [0.0, 0.0, 0.0, 0.0], "Δ": [0.17, 0.17, 0.16], "Γ": [0.21], "X": [0.35, 0.32, 0.31]}, "splitting_of_top_two_valence_bands_from_its_parents_under_this_strain_eV": 0.0, "small_cells_own_highest_level_above_the_valence_edge_eV": 0.001, "structure_before_relaxing": {"cell_A": [[7.972, 0.0, 0.0], [0.0, 7.972, 0.0], [0.0, 0.0, 11.274]], "symbols": ["Ge", "Si", "Ge", "Ge", "Ge", "Ge", "Ge", "Ge", "Ge", "Ge", "Ge", "Ge", "Ge", "Ge", "Ge", "Ge", "Ge", "Ge", "Ge", "Ge", "Ge", "Ge", "Ge", "Si", "Ge", "Ge", "Ge", "Ge", "Ge", "Ge", "Ge", "Ge"], "positions_A": [[0.0, 0.0, 0.705], [1.993, 0.0, 2.114], [1.993, 1.993, 3.523], [0.0, 1.993, 4.932], [0.0, 0.0, 6.342], [1.993, 0.0, 7.751], [1.993, 1.993, 9.16], [0.0, 1.993, 10.569], [0.0, 3.986, 0.705], [1.993, 3.986, 2.114], [1.993, 5.979, 3.523], [0.0, 5.979, 4.932], [0.0, 3.986, 6.342], [1.993, 3.986, 7.751], [1.993, 5.979, 9.16], [0.0, 5.979, 10.569], [3.986, 0.0, 0.705], [5.979, 0.0, 2.114], [5.979, 1.993, 3.523], [3.986, 1.993, 4.932], [3.986, 0.0, 6.342], [5.979, 0.0, 7.751], [5.979, 1.993, 9.16], [3.986, 1.993, 10.569], [3.986, 3.986, 0.705], [5.979, 3.986, 2.114], [5.979, 5.979, 3.523], [3.986, 5.979, 4.932], [3.986, 3.986, 6.342], [5.979, 3.986, 7.751], [5.979, 5.979, 9.16], [3.986, 5.979, 10.569]]}, "structure_after_relaxing": {"cell_A": [[7.972, 0.0, 0.0], [0.0, 7.972, 0.0], [0.0, 0.0, 11.273]], "symbols": ["Ge", "Si", "Ge", "Ge", "Ge", "Ge", "Ge", "Ge", "Ge", "Ge", "Ge", "Ge", "Ge", "Ge", "Ge", "Ge", "Ge", "Ge", "Ge", "Ge", "Ge", "Ge", "Ge", "Si", "Ge", "Ge", "Ge", "Ge", "Ge", "Ge", "Ge", "Ge"], "positions_A": [[0.027, 0.001, 0.728], [1.997, 0.004, 2.106], [1.993, 1.965, 3.499], [0.005, 1.989, 4.925], [0.0, 0.005, 6.347], [1.997, 0.005, 7.757], [2.021, 1.993, 9.183], [0.004, 1.988, 10.575], [0.0, 3.986, 0.704], [1.998, 3.982, 2.107], [1.998, 6.007, 3.492], [0.005, 5.983, 4.925], [0.004, 3.981, 6.341], [1.997, 3.981, 7.757], [1.993, 5.979, 9.159], [0.004, 5.984, 10.575], [3.958, 0.028, 0.704], [5.974, 0.004, 2.107], [5.979, 1.992, 3.522], [3.981, 1.989, 4.925], [3.986, 0.0, 6.341], [5.975, 0.005, 7.757], [5.951, 1.988, 9.189], [3.982, 1.988, 10.575], [3.985, 3.959, 0.681], [5.974, 3.982, 2.107], [5.975, 5.98, 3.517], [3.981, 5.983, 4.925], [3.981, 3.986, 6.335], [5.975, 3.981, 7.757], [5.978, 5.983, 9.165], [3.982, 5.984, 10.574]]}}, "second_layer": {"material": "Si0.34375Ge0.65625", "cell": "one special quasirandom structure of 32 atoms", "unstrained_a_by_Vegards_law_A": 5.575, "mean_strain_in_plane_percent": 1.11, "strain_along_growth_axis_percent": -1.02, "mean_tensile_stress_in_plane_GPa": 1.9, "mean_bond_lengths_A": {"Ge–Ge": 2.45, "Si–Ge": 2.413, "Si–Si": 2.373}, "band_gap_eV": {"HSE06": 0.811, "HSE06 with spin–orbit coupling": 0.773}, "HSE06_valleys_above_conduction_edge_eV": {"Δ": [0.23, 0.22, 0.0], "X": [0.34, 0.34, 0.13], "L": [0.29, 0.27, 0.26, 0.28], "Γ": [0.94]}, "splitting_of_top_two_valence_bands_from_its_parents_under_this_strain_eV": 0.114, "small_cells_own_highest_level_above_the_valence_edge_eV": -0.0, "structure_before_relaxing": {"cell_A": [[7.972, 0.0, 0.0], [0.0, 7.972, 0.0], [0.0, 0.0, 11.035]], "symbols": ["Ge", "Ge", "Ge", "Si", "Si", "Ge", "Ge", "Ge", "Ge", "Ge", "Si", "Ge", "Si", "Si", "Si", "Ge", "Ge", "Ge", "Ge", "Ge", "Si", "Si", "Ge", "Ge", "Ge", "Si", "Si", "Ge", "Ge", "Ge", "Si", "Ge"], "positions_A": [[0.0, 0.0, 0.69], [1.993, 0.0, 2.069], [1.993, 1.993, 3.448], [0.0, 1.993, 4.828], [0.0, 0.0, 6.207], [1.993, 0.0, 7.586], [1.993, 1.993, 8.966], [0.0, 1.993, 10.345], [0.0, 3.986, 0.69], [1.993, 3.986, 2.069], [1.993, 5.979, 3.448], [0.0, 5.979, 4.828], [0.0, 3.986, 6.207], [1.993, 3.986, 7.586], [1.993, 5.979, 8.966], [0.0, 5.979, 10.345], [3.986, 0.0, 0.69], [5.979, 0.0, 2.069], [5.979, 1.993, 3.448], [3.986, 1.993, 4.828], [3.986, 0.0, 6.207], [5.979, 0.0, 7.586], [5.979, 1.993, 8.966], [3.986, 1.993, 10.345], [3.986, 3.986, 0.69], [5.979, 3.986, 2.069], [5.979, 5.979, 3.448], [3.986, 5.979, 4.828], [3.986, 3.986, 6.207], [5.979, 3.986, 7.586], [5.979, 5.979, 8.966], [3.986, 5.979, 10.345]]}, "structure_after_relaxing": {"cell_A": [[7.972, 0.0, 0.0], [0.0, 7.972, 0.0], [0.0, 0.0, 11.037]], "symbols": ["Ge", "Ge", "Ge", "Si", "Si", "Ge", "Ge", "Ge", "Ge", "Ge", "Si", "Ge", "Si", "Si", "Si", "Ge", "Ge", "Ge", "Ge", "Ge", "Si", "Si", "Ge", "Ge", "Ge", "Si", "Si", "Ge", "Ge", "Ge", "Si", "Ge"], "positions_A": [[0.003, -0.018, 0.682], [1.985, -0.029, 2.097], [1.963, 1.985, 3.496], [-0.004, 1.996, 4.89], [-0.029, 0.009, 6.202], [1.988, -0.027, 7.554], [1.988, 2.021, 8.936], [-0.005, 1.995, 10.35], [-0.032, 4.006, 0.708], [1.989, 4.014, 2.104], [1.988, 5.986, 3.473], [-0.003, 5.975, 4.834], [0.025, 3.976, 6.208], [1.962, 4.013, 7.576], [1.984, 5.953, 8.927], [-0.005, 5.978, 10.286], [3.983, -0.014, 0.688], [5.987, -0.028, 2.097], [6.011, 2.021, 3.473], [3.991, 1.969, 4.87], [4.014, -0.017, 6.223], [5.983, -0.028, 7.553], [5.982, 1.962, 8.928], [3.99, 1.999, 10.344], [4.018, 4.002, 0.714], [5.983, 4.014, 2.104], [5.985, 5.954, 3.451], [3.991, 6.003, 4.809], [3.959, 4.003, 6.23], [6.01, 4.013, 7.575], [5.987, 6.007, 8.92], [3.99, 5.974, 10.28]]}}, "superlattice_before_relaxing": {"cell_A": [[7.972, 0.0, 0.0], [0.0, 7.972, 0.0], [0.0, 0.0, 33.464]], "symbols": ["Ge", "Si", "Ge", "Ge", "Ge", "Ge", "Ge", "Ge", "Ge", "Ge", "Ge", "Ge", "Ge", "Ge", "Ge", "Ge", "Ge", "Ge", "Ge", "Ge", "Ge", "Ge", "Ge", "Si", "Ge", "Ge", "Ge", "Ge", "Ge", "Ge", "Ge", "Ge", "Ge", "Si", "Ge", "Ge", "Ge", "Ge", "Ge", "Ge", "Ge", "Ge", "Ge", "Ge", "Ge", "Ge", "Ge", "Ge", "Ge", "Ge", "Ge", "Si", "Si", "Ge", "Ge", "Ge", "Ge", "Ge", "Si", "Ge", "Si", "Si", "Si", "Ge", "Ge", "Ge", "Ge", "Ge", "Si", "Si", "Ge", "Ge", "Ge", "Si", "Si", "Ge", "Ge", "Ge", "Si", "Ge", "Ge", "Ge", "Ge", "Si", "Ge", "Ge", "Si", "Ge", "Ge", "Ge", "Ge", "Ge", "Ge", "Si", "Si", "Ge"], "positions_A": [[0.027, 0.001, 0.728], [1.997, 0.004, 2.106], [1.993, 1.965, 3.499], [0.005, 1.989, 4.925], [0.0, 0.005, 6.347], [1.997, 0.005, 7.757], [2.021, 1.993, 9.183], [0.004, 1.988, 10.575], [0.0, 3.986, 0.704], [1.998, 3.982, 2.107], [1.998, 6.007, 3.492], [0.005, 5.983, 4.925], [0.004, 3.981, 6.341], [1.997, 3.981, 7.757], [1.993, 5.979, 9.159], [0.004, 5.984, 10.575], [3.958, 0.028, 0.704], [5.974, 0.004, 2.107], [5.979, 1.992, 3.522], [3.981, 1.989, 4.925], [3.986, 0.0, 6.341], [5.975, 0.005, 7.757], [5.951, 1.988, 9.189], [3.982, 1.988, 10.575], [3.985, 3.959, 0.681], [5.974, 3.982, 2.107], [5.975, 5.98, 3.517], [3.981, 5.983, 4.925], [3.981, 3.986, 6.335], [5.975, 3.981, 7.757], [5.978, 5.983, 9.165], [3.982, 5.984, 10.574], [0.027, 0.001, 12.0], [1.997, 0.004, 13.379], [1.993, 1.965, 14.771], [0.005, 1.989, 16.198], [0.0, 3.986, 11.977], [1.998, 3.982, 13.38], [1.998, 6.007, 14.765], [0.005, 5.983, 16.198], [3.958, 0.028, 11.977], [5.974, 0.004, 13.38], [5.979, 1.992, 14.795], [3.981, 1.989, 16.197], [3.985, 3.959, 11.954], [5.974, 3.982, 13.379], [5.975, 5.98, 14.789], [3.981, 5.983, 16.198], [0.003, 7.954, 17.591], [1.985, 7.943, 19.006], [1.963, 1.985, 20.405], [7.968, 1.996, 21.799], [7.943, 0.009, 23.111], [1.988, 7.945, 24.463], [1.988, 2.021, 25.845], [7.967, 1.995, 27.259], [7.94, 4.006, 17.617], [1.989, 4.014, 19.013], [1.988, 5.986, 20.382], [7.969, 5.975, 21.743], [0.025, 3.976, 23.117], [1.962, 4.013, 24.485], [1.984, 5.953, 25.836], [7.967, 5.978, 27.195], [3.983, 7.957, 17.597], [5.987, 7.944, 19.006], [6.011, 2.021, 20.382], [3.991, 1.969, 21.778], [4.014, 7.955, 23.132], [5.983, 7.944, 24.462], [5.982, 1.962, 25.837], [3.99, 1.999, 27.253], [4.018, 4.002, 17.623], [5.983, 4.014, 19.013], [5.985, 5.954, 20.36], [3.991, 6.003, 21.718], [3.959, 4.003, 23.139], [6.01, 4.013, 24.484], [5.987, 6.007, 25.829], [3.99, 5.974, 27.189], [0.003, 7.954, 28.627], [1.985, 7.943, 30.042], [1.963, 1.985, 31.442], [7.968, 1.996, 32.836], [7.94, 4.006, 28.653], [1.989, 4.014, 30.05], [1.988, 5.986, 31.418], [7.969, 5.975, 32.78], [3.983, 7.957, 28.634], [5.987, 7.944, 30.042], [6.011, 2.021, 31.419], [3.991, 1.969, 32.815], [4.018, 4.002, 28.659], [5.983, 4.014, 30.049], [5.985, 5.954, 31.397], [3.991, 6.003, 32.755]]}, "superlattice_after_relaxing": {"cell_A": [[7.972, 0.0, 0.0], [0.0, 7.972, 0.0], [0.0, 0.0, 33.464]], "symbols": ["Ge", "Si", "Ge", "Ge", "Ge", "Ge", "Ge", "Ge", "Ge", "Ge", "Ge", "Ge", "Ge", "Ge", "Ge", "Ge", "Ge", "Ge", "Ge", "Ge", "Ge", "Ge", "Ge", "Si", "Ge", "Ge", "Ge", "Ge", "Ge", "Ge", "Ge", "Ge", "Ge", "Si", "Ge", "Ge", "Ge", "Ge", "Ge", "Ge", "Ge", "Ge", "Ge", "Ge", "Ge", "Ge", "Ge", "Ge", "Ge", "Ge", "Ge", "Si", "Si", "Ge", "Ge", "Ge", "Ge", "Ge", "Si", "Ge", "Si", "Si", "Si", "Ge", "Ge", "Ge", "Ge", "Ge", "Si", "Si", "Ge", "Ge", "Ge", "Si", "Si", "Ge", "Ge", "Ge", "Si", "Ge", "Ge", "Ge", "Ge", "Si", "Ge", "Ge", "Si", "Ge", "Ge", "Ge", "Ge", "Ge", "Ge", "Si", "Si", "Ge"], "positions_A": [[0.021, 0.017, 0.713], [1.986, -0.003, 2.112], [1.991, 1.962, 3.502], [0.005, 1.987, 4.932], [0.001, 0.007, 6.357], [1.999, 0.005, 7.761], [2.022, 1.992, 9.187], [0.006, 1.988, 10.578], [0.0, 3.968, 0.7], [1.989, 3.986, 2.121], [1.989, 6.007, 3.505], [0.006, 5.984, 4.942], [0.006, 3.979, 6.349], [1.999, 3.98, 7.761], [1.994, 5.979, 9.162], [0.006, 5.984, 10.578], [3.963, -0.008, 0.738], [5.984, -0.003, 2.123], [5.981, 1.992, 3.529], [3.981, 1.987, 4.927], [3.986, -0.0, 6.345], [5.974, 0.005, 7.761], [5.951, 1.987, 9.194], [3.981, 1.987, 10.576], [3.985, 3.991, 0.718], [5.982, 3.987, 2.122], [5.983, 5.978, 3.533], [3.981, 5.983, 4.928], [3.981, 3.985, 6.337], [5.974, 3.979, 7.761], [5.979, 5.983, 9.169], [3.981, 5.984, 10.577], [0.03, 0.002, 12.006], [2.0, 0.007, 13.388], [1.995, 1.972, 14.782], [0.001, 1.997, 16.202], [0.001, 3.985, 11.979], [2.001, 3.979, 13.377], [2.004, 6.0, 14.763], [0.001, 5.977, 16.174], [3.956, 0.03, 11.98], [5.973, 0.007, 13.38], [5.977, 1.994, 14.798], [3.985, 1.994, 16.21], [3.985, 3.956, 11.951], [5.971, 3.979, 13.377], [5.969, 5.978, 14.778], [3.985, 5.979, 16.201], [-0.001, 7.962, 17.589], [1.981, 7.949, 19.011], [1.961, 1.983, 20.418], [7.968, 1.996, 21.806], [7.942, 0.009, 23.11], [1.989, 7.945, 24.458], [1.988, 2.022, 25.838], [7.966, 1.994, 27.251], [7.953, 3.998, 17.616], [1.988, 4.008, 19.029], [1.987, 5.988, 20.384], [7.968, 5.975, 21.743], [0.025, 3.977, 23.117], [1.962, 4.014, 24.48], [1.984, 5.954, 25.829], [7.966, 5.98, 27.187], [3.988, 7.97, 17.615], [5.992, 7.95, 19.017], [6.013, 2.024, 20.39], [3.992, 1.97, 21.782], [4.016, 7.955, 23.129], [5.983, 7.944, 24.457], [5.982, 1.962, 25.83], [3.99, 2.0, 27.244], [4.006, 3.991, 17.632], [5.985, 4.009, 19.007], [5.986, 5.951, 20.358], [3.992, 6.003, 21.716], [3.959, 4.004, 23.137], [6.01, 4.014, 24.48], [5.986, 6.008, 25.822], [3.99, 5.974, 27.18], [0.005, 7.954, 28.62], [1.988, 7.94, 30.035], [1.962, 1.994, 31.416], [7.971, 1.993, 32.798], [7.937, 4.007, 28.642], [1.989, 4.016, 30.027], [1.992, 5.976, 31.405], [7.972, 5.978, 32.756], [3.98, 7.957, 28.621], [5.984, 7.941, 30.026], [6.01, 2.014, 31.4], [3.987, 1.99, 32.791], [4.02, 4.004, 28.647], [5.982, 4.018, 30.044], [5.979, 5.961, 31.392], [3.986, 5.981, 32.754]]}, "run_times": ["r²SCAN+rVV10 relaxation of a strained layer in VASP, 2 runs (32 atoms): 999 to 1,800 s each on 16 vCPUs (Intel Xeon).", "r²SCAN and HSE06 levels of a strained layer in VASP, 2 runs (32 atoms): 2,677 to 2,847 s each on 16 vCPUs (AMD EPYC, Intel Xeon).", "r²SCAN levels of a strained layer, without and with spin–orbit coupling, in VASP, 2 runs (32 atoms): 924 to 1,308 s each on 16 vCPUs (AMD EPYC).", "r²SCAN relaxation of the superlattice in VASP (96 atoms): 1,070 s on 60 vCPUs (Intel Xeon)."]}